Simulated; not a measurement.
{"formula": "PaPdPN", "space_group": "P4/nmm", "property": "magnetic ground state among collinear orders", "method": {"name": "r²SCAN", "program": "dft", "known_error": "On metals with no moment on V to Ni or in an f shell in our tests, it told rightly whether a magnet has a net moment or is an antiferromagnet in 4 of 7, gave moments to 7 of 18 that have no magnetic order, and made weak magnets' moments several times too large. Its competing phases and elements may have used any of our builds. Put on one zero, their energies agreed within 0.13 meV per atom in nine of ten, but about one magnetic run in fifty ended in another state."}, "notes": ["The moments are spins alone, and a site's is that within a sphere whose radius is about 0.4 of its atom's shortest bond.", "The values leave out spin–orbit coupling.", "Few compounds of Pa have been made, so a missing competing phase is likelier than usual.", "DFT can miss strong correlation in the 5f bands of protactinium, so the real states at the Fermi level may be quite different."], "caution": "Some of these results are doubtful; see the notes after them.", "structure": {"origin_choice": 2, "cell": {"a": 3.925, "c": 8.118}, "sites": [["Pa", "2c", 0.25, 0.25, 0.3539], ["Pd", "2a", 0.75, 0.25, 0], ["P", "2c", 0.25, 0.25, 0.8222], ["N", "2b", 0.75, 0.25, 0.5]], "relaxed_in": "r²SCAN", "starting_structure": "a calculated one from the Alexandria database"}, "values": {"magnetic_order": "antiferromagnetic", "kind_of_order_is_decided_in_this_method": false, "net_moment_μB_per_formula_unit": 0.0, "site_moments_μB": {"Pa": [0.08, -0.08], "Pd": [0.14, -0.14], "P": [0.07, -0.07]}, "list_of_orders": [{"order": "the ground state's order (spins opposed in all of the Pd–Pd pairs at 8.12 Å)", "energy_meV_per_magnetic_atom": -1.1}, {"order": "parallel spins", "energy_meV_per_magnetic_atom": 0}, {"order": "no moments", "energy_meV_per_magnetic_atom": 0.6}]}, "ground_state": {"method": "r²SCAN", "program": "dft", "energy_above_hull_meV_per_atom": 3}, "notes_on_the_results": {"notes": ["By their coarse meshes of k-points, the list's energies can be several meV off.", "The magnetic order is undecided, since the lowest states are too close to rank with confidence. The values are for one of them. Spins are parallel out to 3.48 Å, and opposed in all of the Pa–Pa pairs at 3.65 Å and in none at 3.92 Å. The spins form (001) layers 2.4 to 2.9 Å apart, three up and three down. DFT often gives a metal weak moments that the real one lacks, so this one's may not be real.", "This is the lowest state found from nine collinear starts. The list's distances and energies, per Pa or Pd atom, are from rougher runs with fewer k-points, on the structure relaxed from parallel spins. With the full k-points, and relaxed only where that promised a gain, this state lies 1.1 meV per Pa or Pd atom below parallel spins. Relaxing this order promised next to no gain, so its structure is the one to which the parallel start relaxed."]}}